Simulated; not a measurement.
{"material": "amorphous SiO₂/largely crystalline HfO₂ with an oxide layer of Sm, at 3.6×10¹⁴ cations/cm²", "family": "thinner and thicker dipole layers between amorphous silica and largely crystalline hafnia", "design": {"dopant": "Sm", "codopant": null, "share": 50, "cations": 4}, "added_cations_1e14_per_cm2": {"Sm": 3.63}, "method": "Learned potentials made this structure. NEP89 quenched the two films, and PET-MAD relaxed them, and then, with every mass set to 25 u, melted the middle of the stack at 5000 K, held it at 3200 K for 4.5 ps, cooled it to 1400 K in 9 ps and then to 100 K, and relaxed it. r²SCAN in our DFT code at 500 eV (PAW, Γ point, dipole correction) then relaxed it for up to 12 steps, towards 0.12 eV/Å. Atoms tagged 0 stayed where the potentials put them, and those tagged 2 moved as one body. The undoped stacks' and crystalline oxides' values were calculated beforehand in our DFT code, with the same PAW files. A threshold shift is the vacuum step of a blank, which is the same stack with a layer of HfO₂, less this stack's. The learned potential is poor for open 4f shells, so it melted Y in place of Sm, and only the DFT relaxation tells the two apart. There Sm is trivalent, with its 4f electrons held in the core, so their levels are left out of the gap. The blank's layer has as many cations as this one. What HSE06 adds to the blank is taken from a blank with eight. No cell was tested for whether bonds still join the silica to the hafnia.", "check_against_measurements": "At this dose the method failed its check. With La, Al and Y, mean shifts from the blank were 0.165 V off, where predicting no shift gives 0.166, though the three came out in the measured order. From the stack with no layer, which wasn't the check's zero, they were 0.05 V off. The measured values were interpolated or scaled from other doses, and the other elements and quantities are unchecked at this one. No measured shift was compared for Sm.", "limits": "There is no silicon channel, gate metal or fixed charge, and the layer was put at the interface by hand. The potentials have no explicit long-range electrostatics. PET-MAD's energies favour large dipoles more than r²SCAN's do, so it probably exaggerates differences between layers. The slab's free faces can set its gap. The melt's height is fixed by an assumed volume for each oxide, which the added thickness mostly repeats.", "note": "This is one small glass. Its step scatters from glass to glass by 0.6 to 1.2 V, depending on the layer, so only the mean of many is a prediction. A state's shares are as our DFT code divides it among the atoms, and another division would give other shares.", "caution": "Some of these results are doubtful; see the notes after them.", "zero_of_the_shifts": "The blank only adds HfO₂ to HfO₂, which should shift nothing, yet its vacuum step lies 0.21 ± 0.05 V from that of the stack with no layer, for an unknown cause. So the zero of these shifts is unsure by about that much, and those from the blank were mostly more negative than the measured ones.", "threshold_shift_of_all_cells_V": {"mean": -0.344, "standard_error": 0.074, "cells": 128, "mean_from_the_stack_with_no_layer": -0.13}, "r2SCAN": {"vacuum_step_hafnia_less_silica_eV": -2.472, "slab_gap_eV": 3.542, "highest_filled_state_shares": {"O": 0.94, "Si": 0.03, "Hf": 0.0, "Sm": 0.03}, "lowest_empty_state_shares": {"O": 0.4, "Si": 0.0, "Hf": 0.6, "Sm": 0.0}, "threshold_shift_V": 1.129, "largest_force_left_eV_per_angstrom": 0.437, "dopants": {"Sm": {"effective_coordination_number": 4.62, "oxygen_bond_angstrom": 2.278, "share_of_its_oxygens_on_Si": 0.67, "share_of_its_oxygens_on_Hf": 0.62}}, "Si_O_Si_bridges": 40, "oxygens_on_one_Si": 16, "O_O_bonds": 0}, "structure_from_the_learned_potentials": {"cell_angstrom": [10.5, 10.5, 28.0], "elements": "O O O O O Si Si O Si Si Si O Si Si O O O Si O Si Si O O Si Si Si O O O O O Si O O O O O O O O Si O O O Si O O O O O O O O Si O O O Si Si O Si Si Si O Si O Si O O O O O Hf O O O Hf O Hf O O O O O O O Hf O O O Hf Hf O O O O Hf O O O O O O Hf Hf O Hf O Hf O O Hf O O Hf Hf O O Hf O Hf O Hf O Hf O Hf O O Hf O Hf O O Hf O O O O O O O Hf Hf Sm Sm O O Sm O O O Sm O", "tags": "1010110000001111001011010011000100110011101000010101110010110100101101102112222212121122122122212121111111122221112221122112111222121212212112111111111111", "positions_angstrom": [[3.163, 8.923, 13.895], [6.463, 9.793, 5.271], [6.596, 7.802, 12.233], [7.145, 3.904, 5.652], [8.399, 3.615, 13.885], [9.461, 0.861, 9.084], [5.062, 9.721, 6.109], [4.737, 3.018, 6.195], [2.286, 0.317, 6.188], [1.471, 7.931, 7.457], [6.609, 5.971, 8.544], [3.157, 4.156, 7.925], [3.372, 5.701, 13.36], [2.926, 8.454, 12.326], [1.401, 8.302, 9.071], [2.897, 5.976, 14.874], [5.326, 6.929, 8.169], [5.747, 4.28, 6.386], [3.202, 4.237, 12.704], [3.699, 2.698, 7.385], [1.445, 9.662, 9.995], [4.179, 1.922, 11.286], [3.79, 0.089, 5.552], [7.74, 2.56, 14.961], [8.681, 3.822, 6.22], [6.807, 9.943, 8.538], [10.461, 10.33, 9.886], [6.364, 10.344, 12.305], [4.597, 8.189, 5.999], [6.177, 4.528, 7.937], [0.676, 4.201, 8.564], [3.468, 1.648, 9.873], [8.748, 3.639, 7.839], [8.982, 10.395, 5.332], [2.497, 6.834, 12.448], [6.786, 5.888, 10.095], [1.889, 9.407, 6.9], [8.011, 6.479, 7.823], [9.702, 2.288, 9.79], [7.846, 0.585, 9.122], [2.139, 4.188, 9.179], [4.516, 2.015, 8.604], [4.161, 2.022, 13.819], [9.978, 0.842, 7.548], [9.97, 1.032, 5.932], [5.452, 10.163, 7.648], [8.366, 7.775, 5.509], [2.258, 2.723, 9.882], [2.732, 6.909, 7.205], [1.664, 9.118, 11.546], [0.962, 0.732, 5.324], [5.744, 3.768, 12.416], [2.704, 0.188, 9.722], [4.388, 2.967, 12.55], [9.45, 2.54, 5.573], [2.49, 1.681, 7.062], [4.276, 8.789, 11.516], [7.912, 9.303, 5.85], [5.924, 8.996, 11.447], [6.313, 9.185, 9.882], [9.066, 6.73, 6.564], [9.253, 4.927, 14.262], [4.341, 6.862, 6.86], [4.889, 5.607, 5.955], [6.911, 10.214, 13.829], [9.337, 5.275, 5.882], [9.721, 3.791, 9.16], [8.15, 9.189, 14.052], [0.046, 7.358, 6.894], [2.207, 5.348, 10.255], [9.547, 4.786, 10.443], [7.828, 9.237, 7.484], [9.631, 9.432, 21.189], [1.769, 0.028, 16.978], [4.275, 4.243, 17.118], [0.244, 0.682, 20.91], [6.962, 7.682, 22.28], [5.811, 2.432, 22.719], [4.371, 2.43, 21.2], [3.003, 9.423, 22.662], [9.687, 0.458, 16.964], [0.559, 5.932, 22.725], [8.594, 6.173, 13.423], [5.811, 5.935, 22.719], [6.3, 3.017, 15.477], [9.396, 2.527, 18.933], [6.963, 4.182, 22.285], [3.002, 5.927, 22.673], [3.83, 9.407, 18.999], [0.244, 4.18, 20.913], [9.628, 2.432, 21.192], [3.016, 7.552, 18.542], [2.966, 0.68, 20.714], [5.491, 4.18, 20.904], [3.002, 2.422, 22.678], [4.15, 7.471, 16.789], [9.63, 5.932, 21.188], [4.288, 2.424, 19.066], [0.559, 2.429, 22.729], [6.567, 7.199, 18.438], [6.744, 1.177, 17.984], [4.194, 1.153, 16.774], [8.667, 8.383, 16.857], [5.555, 2.593, 17.235], [8.427, 7.56, 15.017], [9.38, 5.888, 18.871], [0.161, 9.181, 16.823], [5.492, 7.678, 20.894], [4.374, 5.928, 21.199], [2.969, 7.668, 20.714], [8.25, 2.436, 22.657], [8.399, 7.599, 18.662], [9.312, 9.431, 19.085], [4.281, 5.924, 19.079], [1.711, 7.677, 22.299], [1.709, 4.177, 22.305], [8.219, 4.182, 20.7], [1.164, 8.068, 18.021], [5.603, 5.907, 17.359], [8.219, 0.686, 20.7], [6.96, 0.683, 22.283], [2.028, 5.753, 17.973], [3.126, 0.73, 18.422], [8.25, 9.433, 22.65], [2.9, 4.112, 18.586], [0.336, 4.028, 16.952], [8.496, 0.781, 18.568], [2.966, 4.17, 20.721], [0.56, 9.43, 22.726], [4.376, 9.428, 21.191], [8.792, 2.675, 16.232], [1.711, 0.678, 22.301], [1.838, 2.371, 18.238], [0.247, 7.683, 20.905], [8.957, 4.2, 17.764], [5.811, 9.432, 22.713], [8.251, 5.936, 22.652], [1.342, 1.786, 14.981], [8.221, 7.68, 20.698], [0.067, 7.879, 15.292], [6.911, 4.364, 17.735], [5.489, 0.682, 20.898], [0.496, 2.021, 16.637], [4.783, 7.806, 14.88], [3.158, 0.612, 14.875], [1.052, 5.897, 15.959], [6.477, 6.864, 15.617], [7.567, 1.112, 14.308], [0.665, 5.511, 11.632], [5.667, 9.61, 14.761], [4.862, 6.34, 13.417], [0.315, 4.934, 13.882], [6.735, 5.639, 12.119], [9.062, 5.501, 15.821]]}, "structure_after_r2SCAN": {"cell_angstrom": [10.5, 10.5, 28.0], "elements": "O O O O O Si Si O Si Si Si O Si Si O O O Si O Si Si O O Si Si Si O O O O O Si O O O O O O O O Si O O O Si O O O O O O O O Si O O O Si Si O Si Si Si O Si O Si O O O O O Hf O O O Hf O Hf O O O O O O O Hf O O O Hf Hf O O O O Hf O O O O O O Hf Hf O Hf O Hf O O Hf O O Hf Hf O O Hf O Hf O Hf O Hf O Hf O O Hf O Hf O O Hf O O O O O O O Hf Hf Sm Sm O O Sm O O O Sm O", "tags": "1010110000001111001011010011000100110011101000010101110010110100101101102112222212121122122122212121111111122221112221122112111222121212212112111111111111", "positions_angstrom": [[3.561, 8.735, 13.7], [6.463, 9.793, 5.271], [6.573, 7.811, 12.419], [7.145, 3.904, 5.652], [8.848, 3.724, 13.507], [9.462, 0.872, 9.09], [5.062, 9.721, 6.109], [4.737, 3.018, 6.195], [2.286, 0.317, 6.188], [1.471, 7.931, 7.457], [6.609, 5.971, 8.544], [3.157, 4.156, 7.925], [3.714, 5.46, 13.108], [3.176, 8.309, 12.163], [1.337, 8.238, 9.086], [3.31, 5.733, 14.63], [5.326, 6.929, 8.169], [5.747, 4.28, 6.386], [3.634, 4.006, 12.45], [3.699, 2.698, 7.385], [1.442, 9.62, 9.99], [4.261, 1.647, 11.229], [3.79, 0.089, 5.552], [8.244, 2.648, 14.613], [8.681, 3.822, 6.22], [6.807, 9.943, 8.538], [10.467, 10.311, 9.911], [6.628, 10.347, 12.084], [4.597, 8.189, 5.999], [6.177, 4.528, 7.937], [0.676, 4.201, 8.564], [3.475, 1.576, 9.838], [8.748, 3.639, 7.839], [8.982, 10.395, 5.332], [2.902, 6.688, 12.249], [6.759, 6.073, 10.089], [1.889, 9.407, 6.9], [8.011, 6.479, 7.823], [9.71, 2.301, 9.796], [7.842, 0.596, 9.123], [2.142, 4.139, 9.183], [4.516, 2.015, 8.604], [4.865, 1.993, 13.657], [9.978, 0.842, 7.548], [9.97, 1.032, 5.932], [5.452, 10.163, 7.648], [8.366, 7.775, 5.509], [2.303, 2.686, 9.895], [2.732, 6.909, 7.205], [1.775, 8.892, 11.485], [0.962, 0.732, 5.324], [6.161, 3.464, 11.866], [2.678, 0.126, 9.676], [4.798, 2.801, 12.289], [9.45, 2.54, 5.573], [2.49, 1.681, 7.062], [4.43, 8.824, 11.291], [7.912, 9.303, 5.85], [6.076, 8.958, 11.38], [6.514, 9.017, 9.828], [9.066, 6.73, 6.564], [9.792, 4.992, 13.894], [4.341, 6.862, 6.86], [4.889, 5.607, 5.955], [7.274, 10.286, 13.577], [9.337, 5.275, 5.882], [9.712, 3.807, 9.163], [8.549, 9.282, 13.71], [0.046, 7.358, 6.894], [2.254, 5.339, 10.203], [9.471, 4.893, 10.364], [7.828, 9.237, 7.484], [10.276, 9.429, 20.817], [2.332, 0.08, 16.692], [4.846, 4.253, 16.773], [0.889, 0.679, 20.538], [7.608, 7.678, 21.908], [6.457, 2.429, 22.347], [5.017, 2.427, 20.828], [3.648, 9.42, 22.29], [10.251, 0.468, 16.558], [1.204, 5.929, 22.353], [9.146, 6.281, 13.055], [6.457, 5.932, 22.347], [6.859, 3.214, 15.159], [10.015, 2.494, 18.564], [7.609, 4.18, 21.913], [3.647, 5.924, 22.301], [4.426, 9.394, 18.628], [0.89, 4.177, 20.541], [10.274, 2.429, 20.82], [3.658, 7.534, 18.117], [3.611, 0.677, 20.342], [6.137, 4.177, 20.532], [3.648, 2.419, 22.306], [4.727, 7.37, 16.371], [10.275, 5.929, 20.816], [4.917, 2.436, 18.722], [1.205, 2.426, 22.357], [7.2, 7.219, 18.01], [7.375, 1.236, 17.631], [4.822, 1.134, 16.476], [9.337, 8.351, 16.482], [6.136, 2.615, 16.889], [8.939, 7.646, 14.616], [10.003, 5.89, 18.48], [0.753, 9.226, 16.287], [6.138, 7.675, 20.522], [5.02, 5.925, 20.827], [3.614, 7.665, 20.342], [8.896, 2.433, 22.285], [9.02, 7.595, 18.292], [9.947, 9.422, 18.718], [4.931, 5.947, 18.703], [2.357, 7.674, 21.927], [2.355, 4.174, 21.933], [8.865, 4.179, 20.328], [1.865, 8.02, 17.296], [6.21, 5.903, 16.964], [8.864, 0.683, 20.328], [7.605, 0.68, 21.911], [2.541, 5.766, 17.882], [3.729, 0.739, 18.08], [8.896, 9.43, 22.278], [3.494, 4.117, 18.242], [0.898, 4.026, 16.636], [9.106, 0.76, 18.195], [3.612, 4.167, 20.349], [1.206, 9.427, 22.354], [5.022, 9.425, 20.819], [9.352, 2.717, 15.837], [2.357, 0.675, 21.929], [2.455, 2.392, 17.889], [0.893, 7.68, 20.533], [9.521, 4.172, 17.438], [6.457, 9.429, 22.341], [8.897, 5.933, 22.28], [1.892, 1.742, 14.636], [8.867, 7.677, 20.326], [0.553, 8.019, 14.72], [7.493, 4.362, 17.441], [6.135, 0.679, 20.526], [1.086, 2.025, 16.288], [5.392, 7.689, 14.368], [3.763, 0.492, 14.562], [1.525, 6.008, 15.753], [7.066, 6.834, 15.218], [7.954, 1.194, 14.006], [0.668, 6.142, 11.301], [6.074, 9.639, 14.525], [5.25, 5.978, 13.197], [0.81, 5.031, 13.434], [7.181, 5.362, 11.975], [9.604, 5.538, 15.454]]}, "notes_on_the_results": {"known_limit": "Where our DFT code holds a lanthanide's 4f shell in the core, it uses pslibrary's PAW files with an added f projector. That projector was set by agreement with VASP, so a repeat in VASP isn't wholly independent. "}, "run_times": ["melt and quench of 2 cells with the learned potential PET-MAD, 64 runs (154 atoms): 2,962 to 6,970 s each on 4 vCPUs (AMD EPYC).", "r²SCAN relaxation in our DFT code, 128 runs (154 atoms): 125 to 928 s each on 16 vCPUs (AMD EPYC, Intel Xeon).", "HSE06 single point in our DFT code, 4 runs (154 atoms): 391 to 704 s each on 16 vCPUs (AMD EPYC, Intel Xeon)."]}